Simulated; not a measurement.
{"formula": "CsAgF3", "space_group": "I4/mcm", "property": "lattice thermal conductivity", "of": {"temperature_K": 600}, "method": {"name": "the phonons' Boltzmann equation with three-phonon, four-phonon and isotope scattering but none by spins, and wave-like tunnelling between branches, on forces from r²SCAN", "program": "The DFT code, phono3py 4.13 and FourPhonon 1.3, with our own scripts for the force constants", "known_error": "In our tests near 300 K, some in PBEsol, crystals that were too anharmonic for this method or had imaginary modes came out at 0.3 to 4 times the measured value."}, "notes": ["The forces are those of the antiferromagnetic state that was calculated, at 0 K. Heat that the spins carry is left out, and so is their scattering of phonons. That scattering would lower the lattice's part, above all where the spins are disordered. In our test at 300 K, MnF₂, MnO and MnTe, and NiO and Fe₂O₃ with a U, came out at 0.7 to 1.4 times their measured conductivities, but Cr₂O₃ at 3.4 times.", "Wavevectors q are in the reciprocal axes of the conventional cell.", "The remaining notes are on the crystal's structure and ground state.", "r²SCAN can choose the wrong magnetic order, or give one to a crystal that really has none."], "caution": "Some of these results are doubtful; see the notes after them.", "structure": {"cell": {"a": 6.451, "c": 8.585}, "sites": [["Cs", "4a", 0, 0, 0.25], ["Ag", "4d", 0, 0.5, 0], ["F", "4b", 0, 0.5, 0.25], ["F", "8h", 0.2279, 0.7279, 0]], "relaxed_in": "r²SCAN", "starting_structure": "a measured one from the Crystallography Open Database"}, "values": {"conductivity_W_per_m_K": null}, "ground_state": {"method": "r²SCAN", "program": "dft", "energy_above_hull_meV_per_atom": 0, "magnetic_order": "antiferromagnetic"}, "notes_on_the_results": {"notes": ["The conductivity isn't settled, since in displacements as large as thermal motion's at 600 K the cubic forces are 40.7% of the harmonic ones, and we trust force constants of the lattice at rest only up to 30%. The fitted force constants give no imaginary phonon.", "Its phonons' widths are on average 14.7% of their frequencies, where we trust this perturbation theory only up to 8%. The solution itself came to 0.89 W/(m K), as a mean over directions. That and the figures below may be far off, and count as no values. In our tests, crystals that were too anharmonic mostly came out at 0.4 to 0.9 times their measured conductivities, but CuI at 4 times. The force constants were fitted to the forces in 44 randomly displaced supercells, without the long-range forces of Born charges, for which the crystal's gap in r²SCAN is too narrow.", "By direction, the solution came to 0.69 W/(m K) in the plane of a and b, and 1.30 along c.", "The heat capacity is 2.27 MJ/(m³ K). In displacements as large as classical thermal motion's, the cubic forces are 41% of the harmonic ones. The strongest bonds set that figure, which says little of a loosely held atom. Over all the modes, most of which carry little heat, the phonons' widths are on average 14.7% of their frequencies. Four-phonon collisions make 22% of the scattering of those that carry the heat.", "Half of the heat is carried by phonons below 51 cm⁻¹, and nine tenths below 290, in a spectrum that reaches 434. Half is carried by free paths of over 2.3 nm, in modes that hold 2.8% of the heat capacity. Half is carried by phonons that are faster than 1.8 km/s, and half by those that live longer than 1.4 ps. These medians follow whichever modes still carry the heat, so more scattering can raise them.", "By frequency, in steps of 50 cm⁻¹ from zero, the shares of the heat are 48, 26, 9, 2, 4, 1, 4 and 4%, with 2% above 400. By branch, counted from the lowest at each wavevector, the first 6 carry 19, 18, 20, 1, 1 and 1%, and the other 24 together 41%.", "These are the 8 modes with the largest shares of the heat on this mesh of 1,134 wavevectors, each with its number of equivalent wavevectors, its frequency, speed and lifetime, and their joint share: branch 3 at q = (1/9, 0, 0), ×4, 19 cm⁻¹, 3.2 km/s, 14 ps, 3.3%; branch 3 at q = (1/9, 0, 1/7), ×8, 30 cm⁻¹, 3.8 km/s, 4.9 ps, 2.9%; branch 3 at q = (1/9, 1/9, 1/7), ×8, 35 cm⁻¹, 3.5 km/s, 3.8 ps, 1.7%; branch 1 at q = (1/9, 0, 0), ×4, 10 cm⁻¹, 1.8 km/s, 20 ps, 1.5%; branch 3 at q = (0, 0, 1/7), ×2, 25 cm⁻¹, 4.2 km/s, 7.2 ps, 1.5%; branch 2 at q = (1/9, 0, 1/7), ×8, 16 cm⁻¹, 2.0 km/s, 8.2 ps, 1.3%; branch 1 at q = (1/9, 0, 1/7), ×8, 15 cm⁻¹, 1.9 km/s, 9.4 ps, 1.3%; branch 3 at q = (2/9, 1/9, 1/7), ×16, 46 cm⁻¹, 3.1 km/s, 2.3 ps, 1.3%. The modes nearest Γ also stand for the longer waves that the mesh misses, so their shares, and those of the lowest frequencies, depend on the mesh. The four-phonon rates are sampled at random, so the lifetime and share of a mode that is scattered mostly that way can be far off.", "It would be 25% higher without four-phonon scattering, the same with one isotope of each element, and 3% lower by relaxation times, which treat every collision as resisting the flow. Tunnelling between modes gives 28% of it, or 0.25 W/(m K), which is left out of the shares of the heat above. Our own correction for the longest sound waves, which phono3py's mesh samples poorly, gives 6% of the conductivity. In grains of 100 nm, whose walls scatter every phonon, it is 0.84 W/(m K), or 94% as much. That includes 0.25 W/(m K) of tunnelling, which was calculated again with the walls' scattering added to the modes' widths. Of the heat in those grains, tunnelling aside, half is carried below 56 cm⁻¹ and nine tenths below 300, and the lowest three branches carry 54%. With tunnelling, the conductivity within such a grain is 0.64 W/(m K) along a, 0.64 along b and 1.24 along c. Tunnelling isn't calculated again for the mean values without four-phonon scattering and with one isotope of each element, but is held at 0.25 W/(m K).", "By the fitted force constants, the lowest optical mode at Γ is 68 cm⁻¹, moving the atoms mostly perpendicular to c, with 97% of its kinetic energy on Cs; and the lowest mode of the waves that double the cell, at q = (1/2, 0, 1/2), is 53 cm⁻¹, moving the atoms mostly perpendicular to c, with 73% of its kinetic energy on Cs, 16% on Ag and 12% on F. A mode can be low because its atoms are heavy, so these shares needn't show which atom is held most loosely.", "At 600 K its phonons are strongly damped. Heat then also shifts their frequencies, which is left out, and can change the value by a third or more.", "A separate calculation of its harmonic spectrum, by frozen waves, found no imaginary mode at its own wavevectors.", "The remaining notes are on the crystal's structure and ground state.", "Without a U, the gap in r²SCAN of a compound with moments on an open d shell can be several times too narrow."]}, "run_times": {"this_property": ["Drawing of randomly displaced supercells: 1 s on 4 vCPUs (AMD EPYC).", "r²SCAN single point, 48 runs (spin-polarised): from 30 s (60 atoms, 18 k-points) to 7.1 min (100 atoms, 48 k-points) on 16 vCPUs (AMD EPYC), summing to 78 min.", "phono3py and FourPhonon, phonon Boltzmann transport with three-phonon scattering and randomly sampled four-phonon processes, after a fit of force constants to given forces (10 atoms, 1,134 three-phonon q-points): 4.1 min on 16 vCPUs (AMD EPYC).", "Together these used 22 vCPU-hours."]}}